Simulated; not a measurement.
{"formula": "Lu2Ti4O11", "space_group": "C2/c", "property": "point defect", "of": {"defect": "Nb on Ti's site", "site": ["Ti", "8f", 0.0319, 0.4815, 0.4031]}, "method": {"name": "HSE06 supercell at one k-point, with the atoms held where r²SCAN left them after a search in PBEsol, and corrected for its size", "program": "VASP 6.6.1, with our DFT code for the band gap and the permittivities, and pydefect 0.10.1 for the correction"}, "notes": ["Charges from +1 to −1 were calculated, in a supercell of 102 atoms whose images lie 10.0 Å apart. There, at one mean-value k-point, away from Γ, VASP relaxed twelve defect structures with PBEsol, and then, with r²SCAN, the best at each charge that the defect held. A relaxation stops, often at its first step in the second functional, once it is predicted to gain under 4 meV more in the first or 8 meV in the second, and that gain is counted. One that runs out of steps may have up to 50 meV left. The size correction (after Kumagai and Oba) uses a static permittivity of 18 to 47 by axis. Of two sites it is on the one that is lowest at a charge of +1, by 0.18 eV in PBEsol. Its other charges were started only there, and on another site its levels may differ.", "VASP then ran HSE06 on four of the defect's structures and on the perfect cell, with the atoms held. Those are the states that were stable in r²SCAN or might become so, with any other spin that lay lowest in PBEsol but that neither of the two could hold, and the hybrid hasn't tested any other charge. The valence-band top is the perfect cell's highest level, moved by r²SCAN's step from its k-point to the true top, and the gap of 4.8 eV is HSE06's by our DFT code.", "Where Nb has a partly filled d or f shell, its levels are less sure, since its structures and spins come from semilocal functionals, and a hybrid too can misplace such a shell.", "Each charge's spin was chosen at a k-point that splits degenerate levels, and in PBEsol unless another came close there, so a higher one may be the true one. Only the nearest neighbours are listed, so longer bonds may be left out.", "The remaining notes are on the crystal's structure and ground state.", "In a wide-gap oxide of Ti, V, Nb, Ta, Mo or W, the gap in r²SCAN is typically 0 to 15% below the measured edge of absorption, by our tests."], "caution": "Some of these results are doubtful; see the notes after them.", "structure": {"cell": {"a": 13.235, "b": 4.991, "c": 12.79, "beta": 111.08}, "sites": [["Lu", "8f", 0.1883, -0.0021, 0.1156], ["Ti", "8f", 0.0319, 0.4815, 0.4031], ["Ti", "8f", 0.1118, 0.0161, 0.8236], ["O", "4e", 0, 0.6819, 0.25], ["O", "8f", 0.0427, 0.1607, 0.1681], ["O", "8f", 0.0763, 0.3504, 0.5551], ["O", "8f", 0.1275, 0.2024, 0.9545], ["O", "8f", 0.1641, 0.3103, 0.39], ["O", "8f", 0.2202, 0.1539, 0.7885]], "relaxed_in": "r²SCAN", "starting_structure": "a guess, made by putting other elements into another crystal's structure, and relaxing or resizing it with learned potentials"}, "values": {"host_band_gap_eV": 4.81, "stable_charges": [1, 0, -1], "transition_levels": [{"charges": "+1/0", "above_valence_band_eV": 4.04, "below_conduction_band_eV": 0.77}, {"charges": "0/-1", "above_valence_band_eV": 4.69, "below_conduction_band_eV": 0.12}]}, "ground_state": {"method": "r²SCAN", "program": "our DFT code", "energy_above_hull_meV_per_atom": 5, "magnetic_order": "none"}, "notes_on_the_results": {"notes": ["As the Fermi level rises through the gap, the defect's charge goes from +1 to 0, then −1. (+1/0) lies 4.04 eV above the valence-band top and 0.77 eV below the conduction-band bottom. (0/−1) lies 4.69 eV above the valence-band top and 0.12 eV below the conduction-band bottom.", "Counting from the valence-band top, the study from r²SCAN's energies, in the same gap, has (+1/0) at 3.98 eV; (0/−1) unsettled at 4.45 eV. That study's energy at a charge of 0 isn't plain r²SCAN's, whose self-interaction tends to spread a carrier. The trapped electron's energy is taken from its orbital, as calculated in the same structure without that carrier.", "At a charge of +1, it has 6 O at 1.94 to 2.08 Å, where Ti had 6 O at 1.89 to 2.10 Å. At a charge of 0, with one unpaired electron and 90% of the atoms' spin on one Ti and one Nb, it has 6 O at 1.95 to 2.20 Å, where Ti had 6 O at 1.89 to 2.10 Å. At a charge of −1, it has 6 O at 1.95 to 2.16 Å, where Ti had 6 O at 1.89 to 2.10 Å.", "At a charge of −1, HSE06 leaves a force of 1.0 eV/Å, net of any in the perfect cell, on an atom, so that state might gain up to some tenths of an eV by relaxing. With self-interaction taken out, the study in r²SCAN traps an electron 0.83 eV from the conduction-band bottom, at a charge of 0. Methods can differ by half an eV or more on such a carrier, even on one structure.", "In the study in r²SCAN, the last electron at a charge of −1 is bound hardly more deeply, if at all, than one that traps itself in the perfect crystal, which gains 0.57 eV with its self-interaction avoided. So it may belong or pass to the host, and that charge may not be stable. In such a compound of Ti, HSE06's gap may be too wide as well as too narrow, and the levels' depths err with it."], "on_the_method": {"known_error": "Twenty donors' levels were 0.13 eV from measured ones on average, but the eight deeper than 0.1 eV were 0.3 off and the worst 1.2."}}, "run_times": {"this_property": ["Our DFT code, r²SCAN single point (34 atoms, 30 k-points): 36 s on 4 vCPUs (Intel Xeon).", "Our DFT code, HSE06 single point with band energies (34 atoms, 25 k-points, bands at 5 k-points): 3.6 min on 16 vCPUs (AMD EPYC).", "Our DFT code, r²SCAN single point with band energies (34 atoms, 54 k-points, bands at 4 k-points): 7 s on 16 vCPUs (AMD EPYC).", "Our DFT code, r²SCAN DFPT Γ-point phonons, permittivity and Born charges with their ground state (34 atoms, 30 k-points, further k-points of its own for the field's response): 2.1 min on 16 vCPUs (AMD EPYC).", "pydefect, finite-size charge corrections, 21 runs: 2 to 4 s each on 4 vCPUs, summing to 54 s.", "Its runs, timed or not, include those on the perfect crystal, and the semilocal search for the defect's structures."]}}